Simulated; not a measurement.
{"formula": "Gd3FeAlS7", "space_group": "P6_3", "property": "effective masses", "method": {"name": "r²SCAN without spin–orbit coupling or phonons, as the bare bands' conductivity masses, averaged over each edge's carriers at 300 K", "program": "The DFT code and BoltzTraP2 26.3.1", "known_error": "We have no test on magnets or on bands as narrow as its electrons' and holes', whose masses depend strongly on the functional, and whose real carriers often hop as small polarons."}, "notes": ["A carrier's mass is the harmonic mean over directions.", "The distance to the next band is the least at one k-point, among the states within 0.1 eV of the edge.", "The masses are averaged over magnetic domains.", "A density-of-states mass is that of one band with both spins which would hold as many carriers.", "Spin–orbit coupling on its heavy atoms can change the masses markedly.", "The moments are held in their order, which a real crystal may have lost at 300 K. Another order, even of nearly the same energy, can halve or double a heavy mass.", "Values are capped at 50 mₑ. A heavier mass is only rough, and the interpolation's noise can make it far too light.", "The remaining notes are on the crystal's structure and ground state.", "r²SCAN can choose the wrong magnetic order, or give one to a crystal that really has none."], "caution": "Some of these results are doubtful; see the notes after them.", "structure": {"cell": {"a": 9.702, "c": 6.155}, "sites": [["Gd", "6c", 0.1531, 0.3773, 0], ["Fe", "2a", 0, 0, 0.3249], ["Al", "2b", "1/3", "2/3", 0.4238], ["S", "2b", "1/3", "2/3", 0.7859], ["S", "6c", 0.0924, 0.5706, 0.2719], ["S", "6c", 0.1, 0.2357, 0.5839]], "relaxed_in": "r²SCAN", "starting_structure": "a calculated one from the Open Quantum Materials Database"}, "values": {"electron_mass_mₑ": 5.7, "electron_masses_by_direction_mₑ": {"in the ab plane": "over 50", "along c": 2.0}, "electron_density_of_states_mass_mₑ": 7.0, "effective_density_of_conduction_states_at_300_K_per_cm3": 4.6e+20, "conduction_bottom_at": "L", "distance_to_the_next_conduction_band_of_its_spin_eV": 0.19, "distance_to_the_conduction_bottom_of_the_other_spin_eV": 0.0, "hole_mass_mₑ": 4.1, "hole_masses_by_direction_mₑ": {"in the ab plane": 14, "along c": 1.7}, "hole_density_of_states_mass_mₑ": 3.6, "effective_density_of_valence_states_at_300_K_per_cm3": 1.7e+20, "valence_top_at": "M", "distance_to_the_next_valence_band_of_its_spin_eV": 0.8, "distance_to_the_valence_top_of_the_other_spin_eV": 0.01}, "ground_state": {"method": "r²SCAN", "program": "dft", "energy_above_hull_meV_per_atom": 8, "magnetic_order": "ferrimagnetic", "kind_of_order_is_decided_in_this_method": false}, "notes_on_the_results": {"notes": ["Electrons, whose edge lies at L: 93 mₑ in the ab plane and 1.98 along c, with a harmonic mean of 5.71. Their density-of-states mass, that of one band with both spins which would hold as many carriers as all their valleys do, is 6.98 mₑ. At the edge's own wavevector, the next band of its spin lies 0.32 eV higher. Among the states within 0.1 eV of the edge, that vertical distance falls to about 0.19 eV. The other spin's edge lies at about the same level.", "The gap of these bands, 0.68 eV, is well under HSE06's, 2.44, but HSE06 can overstate the gaps of such compounds, so either may be the nearer.", "The remaining notes are on the crystal's structure and ground state.", "The magnetic order is undecided, since the lowest states are too close to rank with confidence.", "In its magnetic order, a distortion strains the crystal by up to 0.4% and shifts atoms by up to 0.03 Å, which is averaged out in the structure that is given.", "Without a U, the gap in r²SCAN of a compound with moments on an open d shell can be several times too narrow."]}, "run_times": {"this_property": ["r²SCAN single point with band energies, 7 runs (24 atoms, 96 k-points, spin-polarised): from 2.9 min (bands at 71 k-points) to 3.9 min (bands at 160 k-points) on 16 vCPUs (AMD EPYC), summing to 23 min.", "BoltzTraP2, band interpolation and Boltzmann transport (24 atoms, 6 bands, 325 irreducible k-points): 3 s on 4 vCPUs (AMD EPYC).", "Together these used 6.3 vCPU-hours."]}}